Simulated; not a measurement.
{"formula": "TlMoH2Cl8", "space_group": "P-1", "property": "a calculation that gave no result", "of": {"calculation": "magnetocrystalline anisotropy", "settings": {"functional": "r2SCAN", "self-consistent": false}}, "method": {"name": "magnetocrystalline anisotropy, for the crystal as relaxed in r²SCAN+U+rVV10 (U = 2.7 eV on Mo)", "program": "dft"}, "notes": ["The remaining notes are on the crystal's structure and ground state.", "r²SCAN+U+rVV10 can choose the wrong magnetic order, or give one to a crystal that really has none."], "caution": "The crystal's structure or ground state is in some doubt; see the notes after the results.", "structure": {"cell": {"a": 6.265, "b": 5.984, "c": 7.616, "alpha": 77, "beta": 84.68, "gamma": 79.66}, "sites": [["Tl", "1a", 0, 0, 0], ["Mo", "1g", 0, 0.5, 0.5], ["H", "2i", 0.4073, 0.3785, 0.1905], ["Cl", "2i", 0.2037, 0.1345, 0.5583], ["Cl", "2i", 0.3033, 0.6512, 0.3368], ["Cl", "2i", 0.1091, 0.5588, 0.7714], ["Cl", "2i", 0.4518, 0.2037, 0.1082]], "relaxed_in": "r²SCAN+U+rVV10 (U = 2.7 eV on Mo)", "starting_structure": "a calculated one from the Alexandria database"}, "ground_state": {"method": "r²SCAN+U+rVV10", "program": "dft", "energy_above_hull_meV_per_atom": 73, "magnetic_order": "ferromagnetic"}, "notes_on_the_results": {"notes": ["The anisotropy is not settled, since second variation couldn't be solved, and self-consistent runs alone aren't made for an order of so low a symmetry. The finest k-mesh has 60 points, with a smearing of 0.05 eV.", "The remaining notes are on the crystal's structure and ground state.", "The crystal's relaxation moved far from the starting structure.", "The crystal's strongest bonds, judged by their lengths, formed chains before its relaxation, and now form a three-dimensional network.", "The gap in r²SCAN+U+rVV10 may be too narrow, but a U on Mo or W can also open a gap in a crystal that is really a metal."]}, "run_times": {"this_calculation": ["r²SCAN single point with force-theorem magnetic anisotropy, stopped by an error (12 atoms, 60 k-points, spin-polarised): 85 s on 16 vCPUs (Intel Xeon).", "r²SCAN single point (12 atoms, 60 k-points, spin-polarised): 33 s on 16 vCPUs (Intel Xeon).", "pymatgen, Ewald sums of magnetic dipoles: 1 s on 4 vCPUs (AMD EPYC).", "Together these used 32 vCPU-minutes."]}}